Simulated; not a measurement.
{"formula": "MgTaCoIr", "space_group": "F-43m", "property": "orbital make-up of the electronic states", "method": {"name": "r²SCAN, with Löwdin's projections of the states", "program": "our DFT code", "known_error": "In our tests on 61 crystals, our DFT code and VASP agreed within 0.05 eV on a centre and 1 point on a share nine times in ten, but another choice of orbitals often changes a share by 10 to 60% of itself, and typically moves a centre by 0.1 eV, or by 0.3 for an early metal's d and 0.7 for a metal's p."}, "notes": ["Our DFT code projects the states on free atoms' orbitals, made orthogonal by Löwdin's method, and our own script averages over energy, so counts and shares are approximate.", "A shell's centre is the mean energy of the middle 80% of its filled states, over all its element's atoms, and its marks are the means around their 10% and 90% points. Its count includes its share of the bonds, so a formally empty shell has one too.", "Energies are from the Fermi level, and states are counted down to −12 eV, or −17 for Ta 5d. A shell may have gaps between its marks, so its centre is a mean and needn't be a level. Weight in a distant band can pull a mark far out, and the centre too.", "Densities of states are of both spins, and are converged to about 5%, except beside narrow peaks and in dips. Those at the Fermi level are averaged over about 0.1 eV, so beside a steep edge they take in its tail.", "The rest of the states lies in shells that aren't named, such as most elements' outer s, or in no orbital, as between the atoms. Most metals' empty p shells aren't projected on, so their neighbours' counts and shares take in part of that weight.", "These states are calculated without spin–orbit coupling, which would split Ir 5d and Ta 5d.", "The remaining notes are on the crystal's structure and ground state.", "r²SCAN can give a metal moments that are too large, or that the real one lacks, and can choose the wrong order."], "structure": {"cell": {"a": 6.178}, "sites": [["Mg", "4a", 0, 0, 0], ["Ta", "4b", 0.5, 0.5, 0.5], ["Co", "4c", 0.25, 0.25, 0.25], ["Ir", "4d", 0.75, 0.75, 0.75]], "relaxed_in": "r²SCAN", "starting_structure": "a calculated one from the Alexandria database"}, "values": {"filled_shells": {"Ta 5d": {"electrons_per_atom": 4.1, "centre_eV": -3.22, "lower_mark_eV": -5.3, "upper_mark_eV": -0.9}, "Co 3d": {"electrons_per_atom": 7.8, "centre_eV": -2.34, "lower_mark_eV": -4.2, "upper_mark_eV": -1.1}, "Ir 5d": {"electrons_per_atom": 8.1, "centre_eV": -3.62, "lower_mark_eV": -5.1, "upper_mark_eV": -1.8}}, "states_at_the_fermi_level_per_eV_per_atom": 0.33, "mean_states_per_eV_per_atom_in_ranges_from_the_fermi_level": {"−1.5 to 0 eV": 0.63, "−0.3 to 0 eV": 0.25, "0 to 0.3 eV": 0.39, "0 to 1.5 eV": 0.51}, "shares_at_the_fermi_level_percent": {"Ta 5d": 35, "Co 3d": 20, "Ir 5d": 17, "the rest": 28}, "states_at_the_fermi_level_per_eV_per_atom_of_its_element": {"Ta 5d": 0.46, "Co 3d": 0.26, "Ir 5d": 0.22}}, "ground_state": {"method": "r²SCAN", "program": "our DFT code", "energy_above_hull_meV_per_atom": 0, "magnetic_order": "antiferromagnetic"}, "notes_on_the_results": {"notes": ["Within 1.5 eV of the Fermi level the density of states, per eV and atom and averaged over about 0.1 eV, is highest (1.28) at +1.25 eV. Within 1.5 eV of the Fermi level it is lowest (0.054) at +0.80 eV."]}, "run_times": {"this_property": ["Our DFT code, r²SCAN single point with density of states (8 atoms, 384 k-points, 2,475-point k-mesh for the density of states, spin-polarised): 37 s on 16 vCPUs (AMD EPYC)."]}}